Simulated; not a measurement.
{"formula": "AlTa4S8", "space_group": "P6_3/mmc", "property": "optical response and colour of a metal", "method": {"name": "r²SCAN", "program": "dft", "known_error": "In our tests on 21 metals, its reflectance near 633 nm missed the measured one by 4 percentage points in the median, but by 19 to 28 in copper, TiN and AuAl₂, and in an earlier test by 38 in VN."}, "notes": ["The spectrum is that of independent particles, without local fields or spin–orbit coupling. The free electrons' damping isn't calculated, but taken as 0.1 eV. The transitions between bands are smeared by 0.1 eV, and their lifetimes, which would smooth peaks and dips, are left out.", "A reflectance is a flat surface's at normal incidence, and the colour is that of its mirror reflection in daylight. They and ε are means over polarisations. The film is free-standing and has that mean ε, and the sunlight is AM1.5G. The sphere is far smaller than the wavelength, and a value for a range is a mean over photon energy. The dip is the lowest clear local minimum from 390 to 750 nm, and its place is only rough.", "The lowest plasmon is taken as the first energy at which ε₁ rises through zero with an ε₂ under 2, or under 5 if that zero is sharp. The strongest peak of energy loss can lie far higher."], "caution": "The crystal's structure or ground state is in some doubt; see the notes after the results.", "values": {"unscreened_plasma_energy_of_free_electrons_eV": 2.58, "least_unscreened_plasma_energy_over_polarisations_eV": 1.93, "polarisation_of_plasmon_and_onset": "across c", "lowest_plasmon_eV": 0.81, "interband_onset_eV": null, "width_of_clear_window_above_plasmon_eV": 0.38, "reflectance_percent": {"450 nm": 38, "550 nm": 34, "633 nm": 28, "650 nm": 27}, "permittivity_at_633_nm": {"ε1": 10, "ε2": 1.7}, "dip_in_reflectance": {"wavelength_nm": 700, "reflectance_percent": 26}, "interband_ε2": {"0.5 eV": 1.8, "0.75 eV": 0.57, "1 eV": 0.35, "1.25 eV": 1.2, "1.5 eV": 3.5, "2 eV": 1.5, "3 eV": 9.6, "5 eV": 8.8}, "colour_CIELAB": {"L*": 65, "a*": -6, "b*": -5, "C*": 8}, "sunlight_absorbed_by_an_opaque_piece_percent": 69, "daylight_through_a_10_nm_film_percent": 53, "width_of_hyperbolic_range_eV": 0.06, "absorption_of_a_small_sphere_in_water_um2_per_um3": {"400 to 700 nm": 5.4, "700 to 1350 nm": 2.2}, "mean_interband_ε2_from_800_to_2500_nm": 1.2}, "structure": {"cell": {"a": 6.657, "c": 12.105}, "sites": [["Al", "2a", 0, 0, 0], ["Ta", "2b", 0, 0, 0.25], ["Ta", "6h", 0.4942, 0.9884, 0.25], ["S", "4f", "1/3", "2/3", 0.1195], ["S", "12k", 0.1675, 0.335, 0.6208]], "relaxed_in": "r²SCAN", "starting_structure": "a guess, made by putting other elements into another crystal's structure, and relaxing or resizing it with learned potentials"}, "ground_state": {"method": "r²SCAN", "program": "dft", "energy_above_hull_meV_per_atom": 0, "magnetic_order": "none"}, "notes_on_the_results": {"notes": ["The free electrons' plasma energy is 2.58 eV (2.8 across c and 1.9 along c). The plasmon is given for light polarised across c, where the crystal conducts best. With the transitions between bands, the lowest plasmon lies at 0.81 eV, where that polarisation's ε₁ rises through zero and ε₂, with the free electrons' part, is 2.1. With such a loss a zero counts only if its width is under a fifth of its energy, and this one's width is 0.12 eV, which depends on the assumed damping. By axis, the lowest plasmons are: 0.81 eV across c and 0.63 eV along c.", "Up to 8 eV, the mean ε₂ of the transitions between bands has local peaks of 4.4 at 1.6 eV, 10 at 2.8 eV and 12 at 6.2 eV. For light polarised across c, the ε₂ of the transitions between bands is already over 1 at 0.3 eV, the lowest energy that is looked at, so no onset is given. But it falls under 1 higher up. Counting only energies below 5 eV, it stays there longest from 0.69 eV, and that stretch ends at 1.19 eV. It stays under 1 from the plasmon up to 1.19 eV, which is a clear window of 0.38 eV.", "At 633 nm, depending on the polarisation, it reflects 30% across c and 24% along c, a contrast of 6 points.", "Between 0.5 and 5 eV, a small sphere of it in water absorbs with its most prominent peak at 0.73 eV, where its cross-section for each volume is 19 μm² per μm³ and ε is −3.2 + 2.9i for the polarisation that absorbs most. The sphere's plasmon needs ε₁ near −3.5 and a small ε₂.", "From 0.68 eV to 0.74 eV the crystal is hyperbolic: ε₁ is negative for one polarisation and positive for another, and in both larger in size than ε₂. The loss matters least at 0.70 eV, where ε is −4.7 + 3.3i across c and 1.8 + 1.3i along c. Its lower end is set by the positive ε₁, and just beyond it ε is 1.2 + 1.4i along c. Its upper end is set by the negative ε₁, and just beyond it ε is −2.4 + 2.7i across c.", "The remaining notes are on the crystal's structure and ground state.", "Learned potentials relaxed some other structures of this formula and put them higher, and DFT didn't calculate them, so one may still be lower."]}, "run_times": {"this_property": ["r²SCAN single point with independent-particle optics (26 atoms, 196 k-points, 280 bands, k·p interpolation between the k-points): 1.7 min on 16 vCPUs (AMD EPYC)."]}}